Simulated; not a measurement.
{"formula": "La7Mo7O30", "space_group": "R-3", "property": "orbital make-up of the electronic states", "method": {"name": "r²SCAN+U (U = 2.7 eV on Mo), with Löwdin's projections of the states", "program": "our DFT code", "known_error": "In our tests on eleven compounds of Cr to Ni, VASP's U, which acts on other orbitals than our DFT code's, gave the d states 1 to 9 points more of the valence edge, in one made the lowest empty state another band's, and moved the d states' centre up by up to 0.4 eV and the anion's p down by up to 0.6 in the five where those were compared, while another choice of orbitals often changes a share by 10 to 60% of itself."}, "notes": ["Our DFT code projects the states on free atoms' orbitals, made orthogonal by Löwdin's method, and our own script averages over energy, so counts and shares are approximate.", "A shell's centre is the mean energy of the middle 80% of its filled states, over all its element's atoms, and its marks are the means around their 10% and 90% points. Its count includes its share of the bonds, so a formally empty shell has one too.", "What a shell has below the lowest energy that is counted, as in the 2s bands of N, O and F, is left out, so its count can be short.", "Energies are from the valence-band top, and states are counted down to −12 eV. A shell may have gaps between its marks, so its centre is a mean and needn't be a level. Weight in a distant band can pull a mark far out, and the centre too.", "The U lowers the filled states of the shell that it acts on and raises the empty ones, so these figures depend on its size.", "The shares of the highest filled and the lowest empty state are means over any states that are degenerate with them. Those within 0.3 eV can differ, since a flatter band nearby can outweigh that state.", "The rest of the states lies in shells that aren't named, such as most elements' outer s, or in no orbital, as between the atoms. Most metals' empty p shells aren't projected on, so their neighbours' counts and shares take in part of that weight.", "The d shell of La is wide enough to take in part of the neighbours' states, so its weight in the filled states can be too high.", "The f shell of La is empty in the free atom, so its count is mixed in from other states, and its weight in the filled states depends much on the projection.", "The remaining notes are on the crystal's structure and ground state.", "The gap in r²SCAN+U may be too narrow, but a U on Mo or W can also open a gap in a crystal that is really a metal.", "r²SCAN+U can choose the wrong magnetic order, or give one to a crystal that really has none."], "caution": "The crystal's structure or ground state is in some doubt; see the notes after the results.", "values": {"filled_shells": {"La 5d": {"electrons_per_atom": 1.0, "centre_eV": -4.71, "lower_mark_eV": -6.7, "upper_mark_eV": -2.7}, "La 4f": {"electrons_per_atom": 0.2, "centre_eV": -3.6, "lower_mark_eV": -5.8, "upper_mark_eV": -2.2}, "Mo 4d": {"electrons_per_atom": 3.4, "centre_eV": -5.73, "lower_mark_eV": -6.9, "upper_mark_eV": -2.4}, "O 2p": {"electrons_per_atom": 4.8, "centre_eV": -4.08, "lower_mark_eV": -6.4, "upper_mark_eV": -2.4}}, "shares_within_0.3_eV_of_the_valence_band_top_percent": {"Mo 4d": 56, "O 2p": 39, "La 5d": 2, "La 4f": 1, "the rest": 3}, "shares_within_0.3_eV_of_the_conduction_band_bottom_percent": {"Mo 4d": 60, "O 2p": 27, "La 5d": 7, "La 4f": 2, "the rest": 4}, "shares_of_the_highest_filled_state_percent": {"Mo 4d": 50, "O 2p": 44, "La 5d": 2, "La 4f": 1, "the rest": 2}, "shares_of_the_lowest_empty_state_percent": {"Mo 4d": 61, "O 2p": 24, "La 5d": 9, "La 4f": 1, "the rest": 5}, "other_spins_edge_below_the_valence_band_top_eV": 1.76, "other_spins_edge_above_the_conduction_band_bottom_eV": 0.11, "top_and_bottom_have_opposite_spins": false}, "structure": {"cell": {"a": 17.083, "c": 6.872}, "sites": [["La", "3a", 0, 0, 0], ["La", "18f", 0.0136, 0.2168, 0.3296], ["Mo", "3b", 0, 0, 0.5], ["Mo", "18f", 0.0088, 0.1964, 0.8291], ["O", "18f", 0.0373, 0.9279, 0.3048], ["O", "18f", 0.0421, 0.4224, 0.6622], ["O", "18f", 0.0522, 0.5936, 0.9738], ["O", "18f", 0.0558, 0.8832, 0.9595], ["O", "18f", 0.0951, 0.2391, 0.6396]], "relaxed_in": "r²SCAN+U (U = 2.7 eV on Mo)", "starting_structure": "a calculated one from the Materials Project"}, "ground_state": {"method": "r²SCAN+U", "program": "our DFT code", "energy_above_hull_meV_per_atom": 1, "magnetic_order": "ferromagnetic", "kind_of_order_is_decided_in_this_method": false}, "notes_on_the_results": {"notes": ["The remaining notes are on the crystal's structure and ground state.", "The magnetic order is undecided, since the lowest states are too close to rank with confidence.", "The gap depends on the order: in r²SCAN+U and on the same k-points, another state, with opposed spins and no net moment, has a gap that is 0.07 eV wider."]}, "run_times": {"this_property": ["Our DFT code, r²SCAN+U single point with density of states (44 atoms, 4×4×4 k-mesh, 9×9×9 k-mesh for the density of states, spin-polarised): 4.2 min on 16 vCPUs (AMD EPYC)."]}}